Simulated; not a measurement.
{"series": "Ions by the loss of Cl from WCl5L (L neutral), in the gas", "what_changes": "the ligand L", "about": "These values are gathered from the members' own records, and the series may have further members that aren't given here. A pair of members is compared in the methods that have both. The methods disagree on it if two put it in opposite orders, each by more than any stated margin, and it's otherwise too close to tell if one is within that margin. Signs are counted likewise. A percentage is null where the mean size is within the margin. Agreement between methods doesn't show that they're right.", "quantities": [{"quantity": "the threshold at 0 K of dissociative attachment, with the electron on what is lost, in eV"}, {"quantity": "the threshold at 0 K of dissociative ionisation, in eV", "methods_and_checks": ["A threshold is the least energy that an electron has to bring for the parts at rest, with no barrier or resonance calculated, and a negative one means that the step gives out energy. Single points in PySCF, in a triple-zeta basis with diffuse functions (quadruple zeta for CCSD(T)), on ωB97X-D3(BJ) structures, with a shared spin–orbit shift and, unless the value is vertical, zero-point energy. A member may never have been made. Each ion has the lowest form that any start reached. Other isomers weren't searched for, and may lie lower. The check that follows covers only the members that are marked as within it. On 16 measured thresholds of dissociative ionisation (of halomethanes, three hydrides and three carbonyls), ωB97M-V is off by a mean of 0.25 eV (2.1%), which passes the limit of 3% that was set beforehand, as do its trends."], "members": [{"member": "e⁻ + WCl5(C2H4) → WCl4(C2H4)⁺ + Cl + 2 e⁻ (L = C2H4, ethylene)", "ωB97M-V": 10.54, "PBE0-D3(BJ)": 10.5, "r²SCAN-D4": 10.54, "B2GP-PLYP-D3(BJ)": 10.51}, {"member": "e⁻ + WCl5(PMe3) → WCl4(PMe3)⁺ + Cl + 2 e⁻ (L = PMe3, trimethylphosphine)", "ωB97M-V": 10.07, "PBE0-D3(BJ)": 9.99, "r²SCAN-D4": 10.02, "B2GP-PLYP-D3(BJ)": 10.03}, {"member": "e⁻ + WCl5(AsH3) → WCl4(AsH3)⁺ + Cl + 2 e⁻ (L = AsH3, arsine)", "ωB97M-V": 10.39, "PBE0-D3(BJ)": 10.35, "r²SCAN-D4": 10.37, "B2GP-PLYP-D3(BJ)": 10.36}, {"member": "e⁻ + WCl5(NHMe2) → WCl4(NHMe2)⁺ + Cl + 2 e⁻ (L = NHMe2, dimethylamine)", "ωB97M-V": 10.17, "PBE0-D3(BJ)": 10.11, "r²SCAN-D4": 10.15, "B2GP-PLYP-D3(BJ)": 10.13}, {"member": "e⁻ + WCl5(NMe3) → WCl4(NMe3)⁺ + Cl + 2 e⁻ (L = NMe3, trimethylamine)", "ωB97M-V": 9.94, "PBE0-D3(BJ)": 9.88, "r²SCAN-D4": 9.93, "B2GP-PLYP-D3(BJ)": 9.89}, {"member": "e⁻ + WCl5(py) → WCl4(py)⁺ + Cl + 2 e⁻ (L = py, pyridine)", "ωB97M-V": 10.07, "PBE0-D3(BJ)": 10.01, "r²SCAN-D4": 10.06, "B2GP-PLYP-D3(BJ)": 10.03}, {"member": "e⁻ + WCl5(NCMe) → WCl4(NCMe)⁺ + Cl + 2 e⁻ (L = NCMe, acetonitrile)", "ωB97M-V": 9.94, "PBE0-D3(BJ)": 9.9, "r²SCAN-D4": 9.95, "B2GP-PLYP-D3(BJ)": 9.93}, {"member": "e⁻ + WCl5(OH2) → WCl4(OH2)⁺ + Cl + 2 e⁻ (L = OH2, aqua)", "ωB97M-V": 10.38, "PBE0-D3(BJ)": 10.36, "r²SCAN-D4": 10.4, "B2GP-PLYP-D3(BJ)": 10.35}, {"member": "e⁻ + WCl5(OMe2) → WCl4(OMe2)⁺ + Cl + 2 e⁻ (L = OMe2, dimethyl ether)", "ωB97M-V": 10.21, "PBE0-D3(BJ)": 10.16, "r²SCAN-D4": 10.19, "B2GP-PLYP-D3(BJ)": 10.17}, {"member": "e⁻ + WCl5(thf) → WCl4(thf)⁺ + Cl + 2 e⁻ (L = thf, tetrahydrofuran)", "ωB97M-V": 10.06, "PBE0-D3(BJ)": 10.02, "r²SCAN-D4": 10.04, "B2GP-PLYP-D3(BJ)": 10.02}, {"member": "e⁻ + WCl5(SMe2) → WCl4(SMe2)⁺ + Cl + 2 e⁻ (L = SMe2, dimethyl sulfide)", "ωB97M-V": 10.15, "PBE0-D3(BJ)": 10.09, "r²SCAN-D4": 10.1, "B2GP-PLYP-D3(BJ)": 10.11}], "agreement": {"margin": 0.05, "all methods": {"on_each_member's_sign": {"agree": 11, "disagree": 0}, "on_each_pair's_order": {"agree": 47, "disagree": 0, "too_close_to_tell": 8}}, "PBE0-D3(BJ) against ωB97M-V": {"on_each_member's_sign": {"agree": 11, "disagree": 0}, "on_each_pair's_order": {"agree": 48, "disagree": 0, "too_close_to_tell": 7}, "mean_difference": -0.05, "mean_absolute_difference_as_percent_of_the_mean_size": 0.5, "mean_absolute_difference_in_changes_between_members_as_percent_of_their_mean_size": 8.1}, "r²SCAN-D4 against ωB97M-V": {"on_each_member's_sign": {"agree": 11, "disagree": 0}, "on_each_pair's_order": {"agree": 47, "disagree": 0, "too_close_to_tell": 8}, "mean_difference": -0.0155, "mean_absolute_difference_as_percent_of_the_mean_size": 0.2, "mean_absolute_difference_in_changes_between_members_as_percent_of_their_mean_size": 11.1}, "B2GP-PLYP-D3(BJ) against ωB97M-V": {"on_each_member's_sign": {"agree": 11, "disagree": 0}, "on_each_pair's_order": {"agree": 48, "disagree": 0, "too_close_to_tell": 7}, "mean_difference": -0.0355, "mean_absolute_difference_as_percent_of_the_mean_size": 0.3, "mean_absolute_difference_in_changes_between_members_as_percent_of_their_mean_size": 4.7}}}, {"quantity": "the threshold at 0 K of dissociative attachment, with the electron on what remains, in eV"}]}